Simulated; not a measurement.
{"formula": "Hf6CoGa2", "space_group": "P-62m", "property": "magnetic moments under pressure", "method": {"name": "r²SCAN, from cells of slightly less and more volume with the shape and atoms relaxed, at 0 K", "program": "dft", "known_error": "In our tests of r²SCAN on three strongly magnetic metals, the net moment's fall with pressure was within 12% of the measured one in two of them, but three times too small in YFe₂, and in 29 crystals whose d ln m/d ln V was 1 or more, another meta-GGA found no magnetic order in half, and typically differed by a factor of two in the rest."}, "notes": ["The values leave out spin–orbit coupling.", "The remaining notes are on the crystal's structure and ground state.", "r²SCAN puts the magnetic metals Cr, Fe and Co too low in energy beside many of their compounds, so one that has been made can seem unstable, most of all where that element is among its competing phases."], "caution": "The crystal's structure or ground state is in some doubt; see the notes after the results.", "structure": {"cell": {"a": 7.724, "c": 3.323}, "sites": [["Hf", "3f", 0.4011, 0, 0], ["Hf", "3g", 0.7514, 0, 0.5], ["Co", "1a", 0, 0, 0], ["Ga", "2d", "1/3", "2/3", 0.5]], "relaxed_in": "r²SCAN", "starting_structure": "a calculated one from the Materials Project"}, "values": {"log_moment_slope_with_log_volume": null, "hydrostatic_bulk_modulus_GPa": 127}, "ground_state": {"method": "r²SCAN", "program": "dft", "energy_above_hull_meV_per_atom": 11, "magnetic_order": "ferromagnetic", "kind_of_order_is_decided_in_this_method": false}, "notes_on_the_results": {"notes": ["With 2% less and more volume (steps of 0.02 in ln V), and the shape and atoms relaxed, in the same magnetic order, the pressure changes by +2.63 and −2.44 GPa, which is a bulk modulus of 127 GPa. Each 1% of volume changes a by 0.31% and c by 0.37%.", "The moments are too weak for a slope, at 0.044 μB per atom. From the squeezed cell to the stretched one, the integral of the spin density's size is 0.041, 0.044 and 0.041 μB per atom.", "The remaining notes are on the crystal's structure and ground state.", "The magnetic order is undecided, since the lowest states are too close to rank with confidence. DFT often gives a metal weak moments that the real one lacks, so this one's may not be real.", "The moments vanish in a run with spin–orbit coupling, so the magnetic order that is given may exist only without it."]}, "run_times": {"this_property": ["r²SCAN relaxation in a fixed cell, 5 runs (9 atoms, 735 k-points, spin-polarised): from 45 s (1 step) to 1.8 min (4 steps) on 16 vCPUs (AMD EPYC), summing to 5.6 min."]}}